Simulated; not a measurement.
{"formula": "Ba6Bi2PN", "space_group": "P2_1/c", "property": "electric field gradients and quadrupole couplings", "method": {"name": "r²SCAN+rVV10", "program": "dft", "known_error": "In our tests on 74 crystals, 83 quadrupole couplings of various elements lay typically 10% from the measured ones, and within 25% four times in five, though small ones can be far off."}, "notes": ["The gradients are for atoms at rest. Vzz is the tensor's principal value of largest size. A coupling is the size of eQVzz/h, for the isotope's tabulated quadrupole moment Q (Stone, IAEA, INDC(NDS)-0833, 2021, and for Bi arXiv:2503.19488). A site's number counts its element's sites in the structure's order. The gradients are calculated with harder PAW data than usual, which can change the gradients at elements other than Bi by about a tenth.", "Spin–orbit coupling is left out, which can move the gradients at and beside Bi. In our tests it moved some heavy elements' by next to nothing, and Bi's in Bi₂Se₃ by over half."], "caution": "Some of these results are doubtful; see the notes after them.", "structure": {"cell": {"a": 8.05, "b": 8.225, "c": 14.046, "beta": 124.76}, "sites": [["Ba", "4e", 0.1934, 0.0185, 0.2644], ["Ba", "4e", 0.2566, 0.6919, 0.0375], ["Ba", "4e", 0.3485, 0.219, 0.0385], ["Bi", "4e", 0.262, 0.0455, 0.7505], ["P", "2a", 0, 0, 0], ["N", "2d", 0.5, 0, 0.5]], "relaxed_in": "r²SCAN+rVV10", "starting_structure": "a calculated one from the Alexandria database"}, "values": {"sites": {"Ba1": {"Vzz_1e21_V_per_m2": -25.9, "asymmetry": 0.26, "isotope": "137Ba", "quadrupole_coupling_size_MHz": 148, "highest_NQR_line_MHz": 74.6}, "Ba2": {"Vzz_1e21_V_per_m2": -24.2, "asymmetry": 0.04, "isotope": "137Ba", "quadrupole_coupling_size_MHz": 138, "highest_NQR_line_MHz": 69.1}, "Ba3": {"Vzz_1e21_V_per_m2": -23.6, "asymmetry": 0.09, "isotope": "137Ba", "quadrupole_coupling_size_MHz": 135, "highest_NQR_line_MHz": 67.4}, "Bi": {"Vzz_1e21_V_per_m2": 10.8, "asymmetry": 0.92, "Vzz_axis": "at 84° to its shortest bond (to Ba)", "isotope": "209Bi", "quadrupole_coupling_size_MHz": 110, "highest_NQR_line_MHz": 17.0}, "P": {"Vzz_1e21_V_per_m2": 0.66, "asymmetry": 0.43}, "N": {"Vzz_1e21_V_per_m2": 0.33, "asymmetry": 0.45, "isotope": "14N", "quadrupole_coupling_size_MHz": 0.161, "highest_NQR_line_MHz": 0.139}}}, "ground_state": {"method": "r²SCAN+rVV10", "program": "dft", "energy_above_hull_meV_per_atom": 60, "magnetic_order": "none"}, "notes_on_the_results": {"notes": ["By Löwdin's projections, Bi's p orbital along the axis of Vzz holds 1.30 electrons, and the two across it 1.31 each on average. These counts move charge from anions to cations, so they compare only between sites with like neighbours, and to about 0.03 electron. In our tests an imbalance of under 0.2 electron followed the gradient poorly.", "Where the asymmetry is near 1, Vzz's sign and axis say little.", "The remaining notes are on the crystal's structure and ground state.", "Spin–orbit coupling narrows the gap in r²SCAN+rVV10 little, if at all. In our tests on such compounds of Pb, Bi or Po, that gap was typically 20 to 30% narrower than HSE06's, which may itself be too wide."]}, "run_times": {"this_property": ["r²SCAN+rVV10 single point with electric field gradients (20 atoms, 60 k-points, 800 eV cutoff): 59 s on 16 vCPUs (AMD EPYC).", "r²SCAN+rVV10 single point (20 atoms, 60 k-points): 17 s on 16 vCPUs (AMD EPYC).", "Together these used 20 vCPU-minutes."]}}